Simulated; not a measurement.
{"formula": "FrRbAt2", "space_group": "R-3m", "property": "band gap", "method": {"name": "HSE06, without phonons or spin–orbit coupling, but for the values that name the coupling", "program": "dft", "known_error": "We have no test against measurement on compounds of At, and in our tests on ten ionic halides to which it gave 4 to 6 eV, HSE06 was 1.1 to 2.6 eV narrower than the measured band gap."}, "notes": ["The change that spin–orbit coupling makes to the gap is from HSE06 made self-consistent with it.", "The remaining notes are on the crystal's structure and ground state.", "Nearly all the compounds of At and Fr from which the hull is built are copies of like elements' compounds, so a missing competing phase is likelier than usual.", "Spin–orbit coupling, left out unless a result names it, is strong in At. In our r²SCAN tests it raised four astatides' formation energies by 0.2 eV per At atom, lowered KAtF₄'s by as much, and narrowed the astatides' gaps by up to 0.9 eV."], "structure": {"cell": {"a": 5.437, "c": 26.947}, "sites": [["Fr", "3a", 0, 0, 0], ["Rb", "3b", 0, 0, 0.5], ["At", "6c", 0, 0, 0.2432]], "relaxed_in": "r²SCAN+rVV10", "starting_structure": "a guess, made by putting other elements into another crystal's structure, with its cell estimated from like compounds, by learned potentials and a fit to DFT's volumes"}, "values": {"band_gap_eV": 3.83, "gap_type": "direct", "valence_top_at": "Γ", "conduction_bottom_at": "Γ", "least_direct_gap_eV": 3.83, "band_gap_with_spin_orbit_eV": 2.91, "least_direct_gap_with_spin_orbit_eV": 2.91}, "ground_state": {"method": "r²SCAN+rVV10", "program": "dft", "energy_above_hull_meV_per_atom": 32, "band_gap_eV": 3.39, "band_gap_with_spin_orbit_eV": 2.56, "magnetic_order": "none"}, "run_times": {"this_property": ["HSE06 single point with band energies (4 atoms, 25 k-points, bands at 3 k-points): 18 s on 16 vCPUs (Intel Xeon).", "HSE06 single point (4 atoms, 25 k-points): 8 s on 16 vCPUs (Intel Xeon).", "HSE06+SOC single point (4 atoms, 25 k-points): 9.9 min on 16 vCPUs (Intel Xeon).", "Together these used 2.7 vCPU-hours."]}}